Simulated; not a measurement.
{"formula": "C16H11MnMoO9S2", "space_group": "P-1", "property": "electric field gradients and quadrupole couplings", "method": {"name": "r²SCAN+rVV10", "program": "dft", "known_error": "In our tests on 74 crystals, 83 quadrupole couplings of various elements lay typically 10% from the measured ones, and within 25% four times in five, though small ones can be far off."}, "notes": ["The gradients are for atoms at rest. Vzz is the tensor's principal value of largest size. A coupling is the size of eQVzz/h, for the isotope's tabulated quadrupole moment Q (Stone, IAEA, INDC(NDS)-0833, 2021). A site's number counts its element's sites in the structure's order.", "Our tests had no ²H. Where water or a CH₃, NH₃ or NH₄ group turns, a measured coupling is an average, and can be far smaller.", "The remaining notes are on the crystal's structure and ground state.", "In a crystal of molecules, the gap in r²SCAN+rVV10 was typically 35 to 45% narrower than by G₀W₀ in our tests."], "caution": "Some of these results are doubtful; see the notes after them.", "values": {"sites": {"Mn": {"Vzz_1e21_V_per_m2": -2.75, "asymmetry": 0.97, "Vzz_axis": "at 49° to its shortest bond (to C)", "isotope": "55Mn", "quadrupole_coupling_size_MHz": 22.0, "highest_NQR_line_MHz": 5.84}, "Mo": {"Vzz_1e21_V_per_m2": 7.48, "asymmetry": 0.51, "isotope": "95Mo", "quadrupole_coupling_size_MHz": 3.98, "highest_NQR_line_MHz": 1.14}, "H1": {"Vzz_1e21_V_per_m2": 2.77, "asymmetry": 0.1, "isotope": "2H", "quadrupole_coupling_size_MHz": 0.192, "highest_NQR_line_MHz": 0.149}, "H2": {"Vzz_1e21_V_per_m2": 2.97, "asymmetry": 0.04, "isotope": "2H", "quadrupole_coupling_size_MHz": 0.205, "highest_NQR_line_MHz": 0.156}, "H3": {"Vzz_1e21_V_per_m2": 2.79, "asymmetry": 0.09, "isotope": "2H", "quadrupole_coupling_size_MHz": 0.193, "highest_NQR_line_MHz": 0.149}, "H4": {"Vzz_1e21_V_per_m2": 2.75, "asymmetry": 0.09, "isotope": "2H", "quadrupole_coupling_size_MHz": 0.19, "highest_NQR_line_MHz": 0.147}, "H5": {"Vzz_1e21_V_per_m2": 2.78, "asymmetry": 0.09, "isotope": "2H", "quadrupole_coupling_size_MHz": 0.192, "highest_NQR_line_MHz": 0.148}, "H6": {"Vzz_1e21_V_per_m2": 2.86, "asymmetry": 0.04, "isotope": "2H", "quadrupole_coupling_size_MHz": 0.198, "highest_NQR_line_MHz": 0.15}, "H7": {"Vzz_1e21_V_per_m2": 2.75, "asymmetry": 0.09, "isotope": "2H", "quadrupole_coupling_size_MHz": 0.19, "highest_NQR_line_MHz": 0.147}, "H8": {"Vzz_1e21_V_per_m2": 2.81, "asymmetry": 0.09, "isotope": "2H", "quadrupole_coupling_size_MHz": 0.194, "highest_NQR_line_MHz": 0.15}, "H9": {"Vzz_1e21_V_per_m2": 2.89, "asymmetry": 0.03, "isotope": "2H", "quadrupole_coupling_size_MHz": 0.2, "highest_NQR_line_MHz": 0.151}, "H10": {"Vzz_1e21_V_per_m2": 2.86, "asymmetry": 0.03, "isotope": "2H", "quadrupole_coupling_size_MHz": 0.198, "highest_NQR_line_MHz": 0.15}, "H11": {"Vzz_1e21_V_per_m2": 2.89, "asymmetry": 0.05, "isotope": "2H", "quadrupole_coupling_size_MHz": 0.2, "highest_NQR_line_MHz": 0.152}, "C1": {"Vzz_1e21_V_per_m2": -6.35, "asymmetry": 0.03}, "C2": {"Vzz_1e21_V_per_m2": -6.44, "asymmetry": 0.05}, "C3": {"Vzz_1e21_V_per_m2": -6.44, "asymmetry": 0.08}, "C4": {"Vzz_1e21_V_per_m2": -6.35, "asymmetry": 0.06}, "C5": {"Vzz_1e21_V_per_m2": 3.04, "asymmetry": 0.83}, "C6": {"Vzz_1e21_V_per_m2": -2.4, "asymmetry": 0.63}, "C7": {"Vzz_1e21_V_per_m2": -6.29, "asymmetry": 0.05}, "C8": {"Vzz_1e21_V_per_m2": 5.24, "asymmetry": 0.07}, "C9": {"Vzz_1e21_V_per_m2": 2.74, "asymmetry": 0.31}, "C10": {"Vzz_1e21_V_per_m2": 4.99, "asymmetry": 0.01}, "C11": {"Vzz_1e21_V_per_m2": -1.68, "asymmetry": 0.47}, "C12": {"Vzz_1e21_V_per_m2": 2.84, "asymmetry": 0.53}, "C13": {"Vzz_1e21_V_per_m2": 3.0, "asymmetry": 0.25}, "C14": {"Vzz_1e21_V_per_m2": 2.93, "asymmetry": 0.31}, "C15": {"Vzz_1e21_V_per_m2": -2.86, "asymmetry": 0.97}, "C16": {"Vzz_1e21_V_per_m2": 3.4, "asymmetry": 0.3}, "O1": {"Vzz_1e21_V_per_m2": 0.47, "asymmetry": 0.44, "isotope": "17O", "quadrupole_coupling_size_MHz": 0.292, "highest_NQR_line_MHz": 0.084}, "O2": {"Vzz_1e21_V_per_m2": -1.13, "asymmetry": 0.92, "isotope": "17O", "quadrupole_coupling_size_MHz": 0.697, "highest_NQR_line_MHz": 0.187}, "O3": {"Vzz_1e21_V_per_m2": 0.87, "asymmetry": 0.47, "isotope": "17O", "quadrupole_coupling_size_MHz": 0.54, "highest_NQR_line_MHz": 0.156}, "O4": {"Vzz_1e21_V_per_m2": -13.9, "asymmetry": 0.02, "isotope": "17O", "quadrupole_coupling_size_MHz": 8.63, "highest_NQR_line_MHz": 2.59}, "O5": {"Vzz_1e21_V_per_m2": 0.47, "asymmetry": 0.73, "isotope": "17O", "quadrupole_coupling_size_MHz": 0.291, "highest_NQR_line_MHz": 0.08}, "O6": {"Vzz_1e21_V_per_m2": 1.18, "asymmetry": 0.38, "isotope": "17O", "quadrupole_coupling_size_MHz": 0.733, "highest_NQR_line_MHz": 0.214}, "O7": {"Vzz_1e21_V_per_m2": 15.2, "asymmetry": 0.39, "isotope": "17O", "quadrupole_coupling_size_MHz": 9.39, "highest_NQR_line_MHz": 2.74}, "O8": {"Vzz_1e21_V_per_m2": 15.6, "asymmetry": 0.37, "isotope": "17O", "quadrupole_coupling_size_MHz": 9.68, "highest_NQR_line_MHz": 2.83}, "O9": {"Vzz_1e21_V_per_m2": -13.8, "asymmetry": 0.12, "isotope": "17O", "quadrupole_coupling_size_MHz": 8.54, "highest_NQR_line_MHz": 2.56}, "S1": {"Vzz_1e21_V_per_m2": 18.3, "asymmetry": 0.26, "isotope": "33S", "quadrupole_coupling_size_MHz": 30.7, "highest_NQR_line_MHz": 15.5}, "S2": {"Vzz_1e21_V_per_m2": 17.7, "asymmetry": 0.29, "isotope": "33S", "quadrupole_coupling_size_MHz": 29.7, "highest_NQR_line_MHz": 15.1}}}, "structure": {"cell": {"a": 9.029, "b": 9.84, "c": 11.48, "alpha": 83.63, "beta": 71.75, "gamma": 77.59}, "sites": [["Mn", "2i", 0.0641, 0.2087, 0.1608], ["Mo", "2i", 0.2478, 0.9965, 0.2558], ["H", "2i", 0.1611, 0.5074, 0.6308], ["H", "2i", 0.2041, 0.849, 0.5051], ["H", "2i", 0.2019, 0.6272, 0.9517], ["H", "2i", 0.3521, 0.545, 0.5476], ["H", "2i", 0.2553, 0.5821, 0.0894], ["H", "2i", 0.3061, 0.6881, 0.3106], ["H", "2i", 0.3215, 0.4613, 0.9687], ["H", "2i", 0.3365, 0.4006, 0.6569], ["H", "2i", 0.3813, 0.0485, 0.4583], ["H", "2i", 0.4048, 0.9916, 0.7638], ["H", "2i", 0.4535, 0.2111, 0.8577], ["C", "2i", 0.0114, 0.3911, 0.1416], ["C", "2i", 0.0344, 0.943, 0.3165], ["C", "2i", 0.0756, 0.1775, 0.0077], ["C", "2i", 0.1371, 0.8126, 0.7812], ["C", "2i", 0.2279, 0.422, 0.4135], ["C", "2i", 0.245, 0.3187, 0.322], ["C", "2i", 0.2405, 0.932, 0.1002], ["C", "2i", 0.2856, 0.4627, 0.5897], ["C", "2i", 0.2982, 0.8635, 0.4221], ["C", "2i", 0.294, 0.5705, 0.9907], ["C", "2i", 0.3557, 0.307, 0.2128], ["C", "2i", 0.3516, 0.7783, 0.3184], ["C", "2i", 0.3945, 0.9666, 0.3984], ["C", "2i", 0.4797, 0.8309, 0.2307], ["C", "2i", 0.4831, 0.3889, 0.1732], ["C", "2i", 0.5066, 0.9459, 0.2809], ["O", "2i", 0.0247, 0.4891, 0.8665], ["O", "2i", 0.0843, 0.0949, 0.6467], ["O", "2i", 0.0885, 0.157, 0.9078], ["O", "2i", 0.1517, 0.5387, 0.4101], ["O", "2i", 0.2687, 0.8236, 0.7421], ["O", "2i", 0.2444, 0.8881, 0.0103], ["O", "2i", 0.2993, 0.368, 0.4974], ["O", "2i", 0.4322, 0.6325, 0.9437], ["O", "2i", 0.5062, 0.4669, 0.2379], ["S", "2i", 0.0941, 0.2172, 0.357], ["S", "2i", 0.3396, 0.189, 0.1108]], "relaxed_in": "r²SCAN+rVV10", "starting_structure": "a measured one from the Crystallography Open Database"}, "ground_state": {"method": "r²SCAN+rVV10", "program": "dft", "energy_above_hull_meV_per_atom": 346, "magnetic_order": "none"}, "notes_on_the_results": {"notes": ["By Löwdin's projections, Mn's d orbitals hold 6.01 electrons, and dxy + dx²−y² − (dxz + dyz)/2 − dz² is −0.09, with z along the axis of Vzz. These counts move charge from anions to cations, so they compare only between sites with like neighbours, and to about 0.03 electron. A positive imbalance makes Vzz more positive, but uneven p orbitals, which aren't counted, often outweigh it.", "Where the asymmetry is near 1, Vzz's sign and axis say little.", "The remaining notes are on the crystal's structure and ground state.", "The crystal's relaxation moved far from the starting structure.", "Its volume ends 6% smaller than in the measured structure from which it began. The calculation leaves out thermal and zero-point expansion."]}, "run_times": {"this_property": ["r²SCAN+rVV10 single point with electric field gradients (80 atoms, 48 k-points): 2.0 min on 16 vCPUs (Intel Xeon).", "r²SCAN+rVV10 single point (80 atoms, 48 k-points): 2.3 min on 16 vCPUs (Intel Xeon).", "Together these used 69 vCPU-minutes."]}}